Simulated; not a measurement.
{"formula": "SrZrSi2O7", "space_group": "C2", "property": "second-order optical susceptibility", "method": {"name": "r²SCAN perturbation theory to third order, for the electrons at low frequency with the ions held", "program": "The DFT code, with our own scripts for the figures over directions", "known_error": "In our tests on 17 crystals with gaps over 1.5 eV in r²SCAN, a main entry was typically 15% from the one measured with infrared light and at worst 3 times it, in NaNO₂, and small entries were far rougher."}, "notes": ["The response has local fields but no excitons, and keeps r²SCAN's own gap, which is about 5.3 eV on its k-mesh, though a mesh can miss the band edges.", "d is half of χ⁽²⁾, in Voigt's notation with x along a, y along b and z normal to both. Symmetry, and Kleinman's at low frequency, gives the entries that aren't listed, and all change sign in the inverted crystal.", "A powder's d is Kurtz and Perry's root mean square over orientations, which ignores phase matching. The largest d is a size, without its sign.", "Miller's ratio is the powder's d over the cube of the mean linear susceptibility.", "The remaining notes are on the crystal's structure and ground state.", "The gap in r²SCAN is typically 20 to 30% too narrow, by our tests."], "caution": "The crystal's structure or ground state is in some doubt; see the notes after the results.", "values": {"powder_d_pm_per_V": 1.46, "largest_d_with_pump_and_harmonic_polarised_alike_pm_per_V": 2.03, "light_polarised_for_that_d": "at θ = 49° from z and φ = 138° from x", "d_pm_per_V": {"d22": -1.74, "d14": -1.46, "d23": 0.74, "d16": 0.3}, "refractive_indices_for_light_polarised": {"at θ = 16° from z and φ = 180° from x": 1.758, "along b": 1.792, "at θ = 74° from z and φ = 0° from x": 1.806}, "miller_ratio_pm_per_V": 0.139}, "structure": {"cell": {"a": 7.035, "b": 8.757, "c": 4.685, "beta": 100.1}, "sites": [["Sr", "2a", 0, 0, 0], ["Zr", "2a", 0, 0.5996, 0], ["Si", "4c", 0.2095, 0.2761, 0.4257], ["O", "2b", 0, 0.2129, 0.5], ["O", "4c", 0.1364, 0.7808, 0.277], ["O", "4c", 0.1757, 0.4363, 0.2463], ["O", "4c", 0.223, 0.644, 0.7803]], "relaxed_in": "r²SCAN", "starting_structure": "a calculated one from the Alexandria database"}, "ground_state": {"method": "r²SCAN", "program": "dft", "energy_above_hull_meV_per_atom": 30, "magnetic_order": "none"}, "notes_on_the_results": {"notes": ["The remaining notes are on the crystal's structure and ground state.", "Another structure of this formula, a measured one (COD 2009819) in space group P2_1/c, lies 21 meV per atom below the crystal."]}, "run_times": {"this_property": ["r²SCAN DFPT Raman tensors and χ⁽²⁾ with their ground state (11 atoms, 36 k-points, further k-points of its own for the field's response): 56 s on 16 vCPUs (Intel Xeon)."]}}